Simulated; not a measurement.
{"formula": "Y2AgGa9", "space_group": "P4/mmm", "property": "electric field gradients and quadrupole couplings", "method": {"name": "r²SCAN", "program": "dft", "known_error": "In our tests on 74 crystals, 83 quadrupole couplings of various elements lay typically 10% from the measured ones, and within 25% four times in five, though small ones can be far off."}, "notes": ["The gradients are for atoms at rest. Vzz is the tensor's principal value of largest size. A coupling is the size of eQVzz/h, for the isotope's tabulated quadrupole moment Q (Stone, IAEA, INDC(NDS)-0833, 2021). A site's number counts its element's sites in the structure's order."], "caution": "Some of these results are doubtful; see the notes after them.", "values": {"sites": {"Y": {"Vzz_1e21_V_per_m2": 0.47, "asymmetry": 0.0}, "Ag": {"Vzz_1e21_V_per_m2": 1.06, "asymmetry": 0.0}, "Ga1": {"Vzz_1e21_V_per_m2": -3.55, "asymmetry": 0.0, "Vzz_axis": "along c", "isotope": "69Ga", "quadrupole_coupling_size_MHz": 14.7, "highest_NQR_line_MHz": 7.34}, "Ga2": {"Vzz_1e21_V_per_m2": 4.78, "asymmetry": 0.84, "Vzz_axis": "at right angles to c", "isotope": "69Ga", "quadrupole_coupling_size_MHz": 19.8, "highest_NQR_line_MHz": 11.0}, "Ga3": {"Vzz_1e21_V_per_m2": 7.9, "asymmetry": 0.0, "Vzz_axis": "along c", "isotope": "69Ga", "quadrupole_coupling_size_MHz": 32.7, "highest_NQR_line_MHz": 16.3}, "Ga4": {"Vzz_1e21_V_per_m2": 3.3, "asymmetry": 0.34, "Vzz_axis": "at right angles to c", "isotope": "69Ga", "quadrupole_coupling_size_MHz": 13.7, "highest_NQR_line_MHz": 6.96}}}, "structure": {"cell": {"a": 4.207, "c": 12.642}, "sites": [["Y", "2g", 0, 0, 0.3241], ["Ag", "1a", 0, 0, 0], ["Ga", "1c", 0.5, 0.5, 0], ["Ga", "2e", 0, 0.5, 0.5], ["Ga", "2h", 0.5, 0.5, 0.3503], ["Ga", "4i", 0, 0.5, 0.1497]], "relaxed_in": "r²SCAN", "starting_structure": "a calculated one from the Alexandria database"}, "ground_state": {"method": "r²SCAN", "program": "dft", "energy_above_hull_meV_per_atom": 97, "magnetic_order": "none"}, "notes_on_the_results": {"notes": ["By Löwdin's projections, Ga1's p orbital along the axis of Vzz holds 0.72 electrons, and the two across it 0.72 each on average; Ga2's p orbital along the axis of Vzz holds 0.61 electrons, and the two across it 0.73 each on average; Ga3's p orbital along the axis of Vzz holds 0.54 electrons, and the two across it 0.72 each on average. These counts move charge from anions to cations, so they compare only between sites with like neighbours, and to about 0.03 electron. In our tests an imbalance of under 0.2 electron followed the gradient poorly.", "At Y and Ag, a coarser mesh of k-points may change the gradient by up to a quarter, or by 0.04 × 10²¹ V/m² where it is small.", "Where the asymmetry is near 1, Vzz's sign and axis say little."]}, "run_times": {"this_property": ["r²SCAN single point with electric field gradients (12 atoms, 864 k-points): 12 s on 16 vCPUs (AMD EPYC).", "r²SCAN single point with electric field gradients (12 atoms, 392 k-points): 25 s on 4 vCPUs (AMD EPYC).", "r²SCAN single point (12 atoms, 392 k-points): 37 s on 4 vCPUs (AMD EPYC).", "Together these used 7.3 vCPU-minutes."]}}